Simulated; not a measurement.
{"formula": "Ca3CuAl3Si2", "space_group": "P-62m", "property": "Bader charges", "method": {"name": "r²SCAN, with Bader's analysis of the density", "program": "our DFT code", "known_error": "In our tests on over 100 crystals, our DFT code's and VASP's mean charges of an element differed by 0.01 e in the median, and by about 0.3 e at most, in perchlorates, where our DFT code's match a calculation with all the electrons."}, "notes": ["A Bader charge is not an oxidation state: in a salt it's usually smaller, and in an alloy it also counts how the atoms share the space.", "Our own script averages the atoms' charges, and gives any maximum of the density on a bond between two like atoms of a non-metal or metalloid to those atoms.", "Electrons between the atoms, as in an electride, count as an atom's unless the density has a maximum there."], "values": {"mean_charges_e": {"Ca": 1.32, "Cu": -1.53, "Al": 0.65, "Si": -2.18}, "mean_basin_volumes_Å3": {"Ca": 13.4, "Cu": 24.3, "Al": 16.1, "Si": 33.0}}, "structure": {"cell": {"a": 6.894, "c": 4.342}, "sites": [["Ca", "3f", 0.4201, 0, 0], ["Cu", "1a", 0, 0, 0], ["Al", "3g", 0.7632, 0, 0.5], ["Si", "2d", "1/3", "2/3", 0.5]], "relaxed_in": "r²SCAN", "starting_structure": "a calculated one from the Alexandria database"}, "ground_state": {"method": "r²SCAN", "program": "our DFT code", "energy_above_hull_meV_per_atom": 15, "magnetic_order": "none"}, "run_times": {"this_property": ["Our DFT code, r²SCAN single point with Bader charges (9 atoms, 588 k-points): 25 s on 4 vCPUs (AMD EPYC)."]}}